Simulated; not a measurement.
{"formula": "AgZn3GaS5", "space_group": "P1", "property": "point defect", "of": {"defect": "interstitial H"}, "method": {"name": "r²SCAN supercell at one k-point, searched from several starting structures in PBEsol, corrected for its size, and set against HSE06's band edges", "program": "VASP 6.6.1, with our DFT code for the band edges and the permittivity, and pydefect 0.10.1 for the correction", "known_error": "Hydrogen's levels were 0.07 eV from measured ones on average in eight semiconductors; formation energies were 0.5 eV off for Schottky and Frenkel pairs, nearly all in halides, and a like calculation of neutral oxygen vacancies was 0.8 eV off."}, "notes": ["Charges from +1 to −1 were calculated, in a supercell of 80 atoms whose images lie 12.0 Å apart. There, at one mean-value k-point, away from Γ, VASP relaxed twelve defect structures with PBEsol, and then, with r²SCAN, the best at each charge that the defect held. A relaxation stops, often at its first step in the second functional, once it is predicted to gain under 4 meV more in the first or 8 meV in the second, and that gain is counted. One that runs out of steps may have up to 50 meV left. The size correction (after Kumagai and Oba) uses a static permittivity of 8.5 to 8.9 by axis.", "H₂ is taken as no richer than at 1000 K and 1 bar, and all else is at 0 K. Steam and hydrogen's other gaseous compounds are counted only as solids at 0 K, so in a crystal that hydrogen reduces easily the true formation energy is higher.", "Only its likeliest places were calculated, so a lower one may have been missed. Only the nearest neighbours are listed, so longer bonds may be left out. HSE06 often makes so wide a gap too narrow, by a few tenths of an eV or, in the widest, by over 2 eV, so levels may lie further from one edge or both than is given, and one just inside the true gap may be missed. The edges' error also passes into the formation energies of charged states, and of those with a shallow or localised carrier.", "The remaining notes are on the crystal's structure and ground state.", "r²SCAN puts Cu's and Ag's filled d levels too high, so such a compound's gap is typically 0.6 to 1.1 eV too narrow, and can close."], "caution": "Some of these results are doubtful; see the notes after them.", "structure": {"cell": {"a": 6.339, "b": 6.667, "c": 10.193, "alpha": 70.97, "beta": 90, "gamma": 89.96}, "sites": [["Ag", "1a", 0, 0, 0], ["Ag", "1a", 0.4981, 0.1329, 0.4015], ["Zn", "1a", 0.0056, 0.7866, 0.407], ["Zn", "1a", 0.0064, 0.4077, 0.1982], ["Zn", "1a", 0.497, 0.3434, 0.9973], ["Zn", "1a", 0.5087, 0.9243, 0.8072], ["Zn", "1a", 0.512, 0.5241, 0.6027], ["Zn", "1a", 1.0029, 0.596, 0.8029], ["Ga", "1a", 0.0052, 0.1915, 0.6002], ["Ga", "1a", 0.5057, 0.7268, 0.2027], ["S", "1a", 0.1007, 0.1283, 0.4016], ["S", "1a", 0.1356, 0.5154, 0.6051], ["S", "1a", 0.1349, 0.3567, 1.0011], ["S", "1a", 0.1393, 0.9303, 0.784], ["S", "1a", 0.1457, 0.7206, 0.2161], ["S", "1a", 0.6025, 0.9985, 0.0085], ["S", "1a", 0.6338, 0.6, 0.7976], ["S", "1a", 0.6369, 0.7737, 0.4], ["S", "1a", 0.6377, 0.4181, 0.1877], ["S", "1a", 0.6456, 0.1926, 0.6179]], "relaxed_in": "r²SCAN", "starting_structure": "a calculated one from the Materials Project"}, "values": {"host_band_gap_eV": 2.85, "stable_charges": [1, -1], "transition_levels": [{"charges": "+1/-1", "above_valence_band_eV": 1.81, "below_conduction_band_eV": 1.05}], "formation_energy_with_fermi_level_at_valence_band_top_eV": {"+1": 0.39, "-1": 4.01}, "formation_energy_with_fermi_level_in_mid_gap_eV": 1.82, "growth_for_these_energies": {"favours_the_defect": "most", "chemical_potentials_from_elements_at_0_K_eV": {"H": -0.71}, "in_equilibrium_with": ["H₂ gas at 1000 K and 1 bar"]}}, "ground_state": {"method": "r²SCAN", "program": "our DFT code", "energy_above_hull_meV_per_atom": 13, "magnetic_order": "none"}, "notes_on_the_results": {"notes": ["Aligned by the mean electrostatic potential, HSE06's valence-band top lies 0.48 eV below r²SCAN's, and its conduction-band bottom 0.21 eV above r²SCAN's, whose gap is 2.16 eV with the supercell's settings. Unless it is said below, a deep level stays put while those edges move, so its depth changes by that edge's shift.", "The level (+1/−1) takes more than one electron at once (negative U), and there the charge 0 lies 0.74 eV higher with its electron self-trapped (and its self-interaction taken out).", "At a charge of +1, it has 1 S at 1.39 Å. At a charge of −1, it has 1 Ga at 1.62 Å.", "These further numbers aren't settled. The distortion that traps the electron costs 0.80 eV, so that its light would peak at 1.75 eV.", "With the Fermi level at the valence-band top, the formation energy is 2.94 eV at a charge of 0. By these runs that charge is never stable."]}, "run_times": {"this_property": ["Our DFT code, r²SCAN single point (20 atoms, 24 k-points): 15 s on 4 vCPUs (AMD EPYC 9R45).", "Our DFT code, HSE06 single point (20 atoms, 24 k-points): 3.4 min on 16 vCPUs (AMD EPYC).", "Our DFT code, r²SCAN single point with band energies (20 atoms, 75 k-points, bands at 4 k-points): 51 s on 4 vCPUs (AMD EPYC 9R45).", "Our DFT code, r²SCAN DFPT Γ-point phonons, permittivity and Born charges with their ground state (20 atoms, 36 k-points, further k-points of its own for the field's response): 3.8 min on 16 vCPUs (AMD EPYC).", "pydefect, finite-size charge corrections, 18 runs: 2 to 4 s each on 4 vCPUs, summing to 43 s.", "Its runs, timed or not, include those on the perfect crystal, and any on an element, but not those behind its hull of competing phases."]}}